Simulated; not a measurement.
{"formula": "Ca5GeSe6", "space_group": "C2/m", "property": "relaxed structure and formation energy", "method": {"name": "r²SCAN+rVV10", "program": "dft", "known_error": "On compounds with a large volume per atom in our tests, it missed measured formation enthalpies by 0.06 eV per atom and volumes by 1.7% on average. Its competing phases and elements may have used any of our builds. Put on one zero, their energies agreed within 0.13 meV per atom in nine of ten, but about one magnetic run in fifty ended in another state."}, "notes": ["A learned potential took the relaxation's first steps, and DFT finished it. No distortion of lower symmetry was looked for, except any that an order of spins or orbitals brings, so the crystal may be unstable against one.", "The hull is built from a list of measured and predicted phases of these elements, in the same method. Most of those were relaxed by a learned potential and then loosely by DFT, which in a few left the potential's cell as it was.", "A label such as Ca1 counts that element's sites, in the structure's order.", "The formation energy is relative to fcc Ca, diamond Ge and trigonal Se.", "Our list of phases has no other structure of this formula, so none was compared.", "The gap in r²SCAN+rVV10 is typically 20 to 30% too narrow, by our tests."], "structure": {"cell": {"a": 7.191, "b": 12.453, "c": 7.19, "beta": 109.47}, "sites": [["Ca", "2a", 0, 0, 0], ["Ca", "4g", 0, 0.3338, 0], ["Ca", "4h", 0, 0.1667, 0.5], ["Ge", "2d", 0, 0.5, 0.5], ["Se", "4i", 0.2543, 0, 0.7459], ["Se", "8j", 0.2461, 0.3361, 0.7469]], "relaxed_in": "r²SCAN+rVV10", "before_relaxation": {"source": "a calculated one from the Alexandria database", "space_group": "C2/m", "cell": {"a": 7.261, "b": 12.576, "c": 7.259, "beta": 109.49}, "sites": [["Ca", "2a", 0, 0, 0], ["Ca", "4g", 0, 0.3341, 0], ["Ca", "4h", 0, 0.1668, 0.5], ["Ge", "2d", 0, 0.5, 0.5], ["Se", "4i", 0.2543, 0, 0.7457], ["Se", "8j", 0.246, 0.3363, 0.7468]]}}, "values": {"formation_energy_eV_per_atom": -1.947, "energy_above_hull_meV_per_atom": 40, "cohesive_energy_eV_per_atom": 4.56, "band_gap_eV": 2.48, "gap_is_direct": false, "least_direct_gap_eV": 2.78, "density_g_per_cm3": 4.09, "volume_Å3_per_atom": 25.29, "magnetic_order": "none", "dimensions_of_bonding": 3, "is_polar": false, "nearest_neighbours_Å": {"Ge–Se": 2.89, "Ca–Se": 2.93}, "neighbours": {"Ca1": "6 Se (4 at 2.93 and 2 at 2.98 Å) [CaSe₆ octahedron]", "Ca2": "6 Se (4 at 2.93 and 2 at 2.98 Å) [CaSe₆ octahedron]", "Ca3": "6 Se at 2.94 Å [CaSe₆ octahedron]", "Ge": "6 Se at 2.89 Å [GeSe₆ octahedron]", "Se1": "1 Ge at 2.89 Å and 5 Ca (2 at 2.93, 2 at 2.94 and 1 at 2.98 Å)", "Se2": "1 Ge at 2.89 Å and 5 Ca (2 at 2.93, 2 at 2.94 and 1 at 2.98 Å)"}, "lowest_mixture_of_other_formulas": [{"formula": "CaSe", "space_group": "Fm-3m", "share_of_atoms": 0.833, "formation_energy_eV_per_atom": -2.337, "structure_is_from": "the Materials Project"}, {"formula": "GeSe", "space_group": "R-3m", "share_of_atoms": 0.167, "formation_energy_eV_per_atom": -0.242, "structure_is_from": "Alexandria"}], "energy_above_that_mixture_meV_per_atom": 40}, "notes_on_the_results": {"notes": ["Through their 6 Se, Ca1 and Ca2 each share edges with 10 Ca and 2 Ge, and corners with 4 Ca (Ca–Se–Ca 178°) and 2 Ge. Through its 6 Se, Ca3 shares edges with 9 Ca and 3 Ge, and corners with 6 Ca (Ca–Se–Ca 178°). Through its 6 Se, Ge shares edges with 12 Ca, and corners with 6 Ca.", "The GeSe in the mixture lies 29 meV per atom below a measured form, which is in space group Pnma (COD 1528768).", "The relaxed crystal is itself among the listed phases, one from Alexandria.", "No moments survive from a start with parallel spins.", "The band gap is indirect, from a point near k = (0.25, 0, 0.25) to the zone-boundary point k = (0.5, 0.5, −0.5). The least direct gap lies at the zone-boundary point k = (0, 1, 0). Here k is in the reciprocal axes of the conventional cell."]}, "run_times": {"relaxation_and_ground_state": ["The learned potential PET-MAD, first guess at the structure, which DFT may not use (12 atoms): 14 s on 4 vCPUs (Intel Xeon).", "r²SCAN+rVV10 single point (12 atoms, 36 k-points, spin-polarised): 23 s on 4 vCPUs (AMD EPYC).", "r²SCAN+rVV10 relaxation, 2 runs (12 atoms): 9 s (36 k-points, 5 steps) and 11 s (135 k-points, 2 steps) on 16 vCPUs (AMD EPYC).", "r²SCAN+rVV10 single point with band energies, 2 runs (12 atoms, 32 k-points): 10 s (bands at 56 k-points) and 12 s (bands at 80 k-points) on 16 vCPUs (AMD EPYC).", "Together these used 14 vCPU-minutes."]}}